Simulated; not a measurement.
{"property": "adsorption energy", "adsorbate": "SiH2I2", "adsorbate_name": "diiodosilane", "adsorbate_formula": "H2I2Si", "surface": "bare monoclinic ZrO₂(-111)", "series": ["Adsorption of the disubstituted silanes, SiH2X2, on bare monoclinic ZrO₂(-111), changing the group X", "Adsorption of SiH2I2 on bare oxides, changing the oxide", "Adsorption of SiH2I2 on monoclinic ZrO₂(-111), changing how the surface is ended"], "definition": "The energy of the slab with one adsorbate, less those of the relaxed clean slab and the free adsorbate, so that a negative one means binding. It has no zero-point, thermal or spin–orbit term.", "method": "Plane-wave PAW DFT, with a dipole correction and Gaussian smearing of 0.01 eV, extrapolated to none. r²SCAN+rVV10 relaxed the slabs at a cutoff of 570 eV with the Γ point. rev-vdW-DF2, RPBE-D3, HSE06-D3 and ωB97M-V are self-consistent single points on those structures, at 510 eV (570 for ωB97M-V). D3 is the dftd3 library's, with zero damping for RPBE and Becke–Johnson damping for HSE06. The free adsorbate is in a box, at Γ. The DFT code's cutoffs are the middle of a smooth edge, and its single points have its search for lower electronic states. The slab's runs have no spin, and that with the adsorbate was tested for a magnetic state.", "slab": "The slab was cut from the bulk crystal, with 3 trilayers, of which the lowest is held. Its back is bare and relaxed. Its cell has 72 O and 36 Zr, and one adsorbate on one side, which is 0.75 per nm².", "search": "The learned potential PET-MAD with D3 proposed poses from 80 starts and 48 further moves, and a second search proposed other sites for a product. DFT took a few steps in 17 trials, and went on to relax 4. The search was for the whole molecule, and didn't look for its reactions, whose products may lie much lower. Starts were put in contact, so a barrier may lie between the gas and a structure here.", "known_errors": "Against 25 measured energies of small molecules on bare MgO, TiO₂ and ZnO, r²SCAN+rVV10 passed our check. It missed them by 0.12 eV on average (20% of their mean), always binding too strongly, and changes between like cases by 0.08 eV (23%). The other methods' errors in the energies were 9% in rev-vdW-DF2, 17% in RPBE-D3, 24% in HSE06-D3 and 19% in ωB97M-V. None of those adsorbates had I or Si, so this case counts as unchecked. In 76 adsorptions of molecules on silicon and, less often, its oxide and nitride, mostly weak ones, the mean differences from our values corrected to CCSD(T) were 8% (0.05 eV) for r²SCAN+rVV10, 10% for rev-vdW-DF2, 12% for ωB97M-V, 15% for RPBE-D3 and 17% for HSE06-D3. In 70 random cases, two searches that were at least as thorough as this one differed by over 0.05 eV in five (by up to 1.2 eV, or about 50%), and in a sixth only one of them found a minimum with the molecule whole. So a lower structure is missed in a few per cent or more. In 25 cases, 1.3 to 2 times the area moved the energy by 0.02 eV on average (1%), and 0.19 at most. In 27 cases on nine crystalline faces, a slab half as thick again moved it by 0.01 eV on average (1%) and 0.08 at most, but on rutile TiO₂(110) the thickness moved it by up to 0.3 eV (12%).", "doubts": ["Some of these results are doubtful; see the notes after them."], "adsorption_energy_eV": {"r²SCAN+rVV10": -1.95, "rev-vdW-DF2": -1.57, "RPBE-D3": -1.48, "HSE06-D3": -2.39, "ωB97M-V": -2.12}, "agreement": "The 5 functionals agree on the sign. They span 0.91 eV, or 47% of r²SCAN+rVV10's value.", "lower_product_from_another_start": {"about": "So in r²SCAN+rVV10 the whole adsorbate is at best metastable. The barrier to this wasn't calculated and may be high, and other products may lie lower.", "binding": "It is split into H2ISi (bonded to the surface's O and Zr) and I (bonded to the surface's Zr). Within the adsorbate 1 I–Si bond opened.", "energy_from_the_same_zero_eV": {"r²SCAN+rVV10": -2.89, "rev-vdW-DF2": -2.49, "RPBE-D3": -2.28, "HSE06-D3": -3.27, "ωB97M-V": -3.12}}, "in_r²SCAN+rVV10": {"geometry": {"about": "A bond here is a distance within 0.4 Å of the sum of two covalent radii, or 0.3 Å with H.", "binding": "2 of its I are each bonded to 1 Zr of the surface; its Si is bonded to 1 O of the surface.", "bonds_to_the_surface": {"adsorbate I (which had bonds to 1 Si) to surface Zr (which had bonds to 6 O)": {"ang": [3.01, 3.35], "bond_index_ICOBI": [0.51, null]}, "adsorbate Si (which had bonds to 2 H and 2 I) to surface O (which had bonds to 3 Zr)": {"ang": [1.66], "bond_index_ICOBI": [0.79]}}, "height_of_its_lowest_I_over_the_outermost_O_ang": 1.43, "its_most_changed_bonds_free_and_adsorbed_ang": {"I–Si": [[2.435, 3.084], [2.435, 2.552]], "Si–H": [[1.475, 1.466], [1.475, 1.468]]}, "largest_move_in_the_slab_but_for_H_ang": {"O": 0.48}, "shortest_distance_to_its_periodic_images_ang": 7.3}, "parts_of_the_energy_eV": {"straining_the_slab": 1.75, "straining_the_adsorbate": 2.79, "joining_the_two_in_those_shapes": -6.49}, "rVV10's_term_within_the_whole_eV": -0.57, "bader_charges_e": {"net_on_the_adsorbate's_atoms": 0.2, "at_its_closest_bonds_before_and_after": {"adsorbate Si (which had bonds to 2 H and 2 I)": [2.51, 2.79], "surface O (which had bonds to 3 Zr)": [-1.36, -1.6], "adsorbate I (which had bonds to 1 Si)": [-0.59, -0.6], "surface Zr (which had bonds to 6 O)": [2.65, 2.62]}}, "dipole_of_the_free_adsorbate_debye": 0.78, "shift_of_the_vacuum_level_on_adsorption_eV": 0.25, "vibrations": {"about": "Harmonic and unscaled. The slab is fixed but for atoms bonded to the adsorbate (unless 6.5 or more times as heavy as their partner), so some modes are partly the slab's. The zero-point change is with all of it fixed. The adsorbed list has only modes with over 12% of their kinetic energy on the adsorbate, so it may lack the I–Zr and Si–O stretching against the surface, in which mostly the slab's lighter atom moves. Modes against the surface are rough, and those under 100 cm⁻¹ aren't listed.", "free_per_cm": [2261, 2242, 929, 792, 664, 497, 395, 326], "adsorbed_per_cm": [2310, 2274, 883, 837, 804, 749, 634, 395, 308, 267, 258, 237, 193, 165, 126], "change_of_zero_point_energy_on_adsorption_eV": 0.05}, "structure": {"about": "In Å, from the slab's nearest atom, with z along the outward normal.", "cell_ang": [[11.97, 0.0, 0.0], [-4.981, 11.115, 0.0], [0.0, 0.0, 30.0]], "adsorbate": ["Si 0.16 -0.08 1.65", "H -0.95 -0.74 2.35", "H 0.82 1.08 2.27", "I 1.87 -1.93 2.06", "I -2.14 1.97 1.54"], "nearest_atoms_of_the_slab": ["O 0.00 0.00 0.00", "O 2.64 1.23 0.12", "Zr -2.04 0.68 -1.17", "O -3.19 2.50 -1.47", "Zr 0.58 -1.95 -1.02", "Zr 1.23 2.28 -0.78", "O -3.00 4.92 0.10", "O 2.54 -1.25 -1.21", "O 1.79 -3.64 -0.89", "O -3.94 0.15 -0.88", "Zr -1.89 4.11 -1.29", "O 0.04 4.11 -0.37", "O -0.66 2.08 -1.89", "O -0.68 -3.45 -0.33", "O -3.64 -2.40 0.12"]}}, "orbital_levels_from_the_vacuum_eV": {"about": "A thin slab's edges differ from a thick crystal's, and may be those of either face. An empty level within 1.2 eV of the vacuum is left out.", "r²SCAN+rVV10": {"clean_slab_over_the_whole_zone": {"highest_filled": -6.85, "lowest_empty": -2.74}, "free_adsorbate": {"highest_filled": -6.93, "lowest_empty": -2.03}, "with_the_adsorbate_on_the_mesh": {"highest_filled": -6.49, "lowest_empty": -3.03, "shares_of_those_on_the_adsorbate": [0.77, 0.01]}}, "HSE06": {"clean_slab_over_the_whole_zone": {"highest_filled": -7.54, "lowest_empty": -2.34}, "free_adsorbate": {"highest_filled": -7.38, "lowest_empty": -1.9}, "with_the_adsorbate_on_the_mesh": {"highest_filled": -6.89, "lowest_empty": -2.64, "shares_of_those_on_the_adsorbate": [0.81, 0.02]}}}, "notes_on_the_results": {"doubts": ["It counts as whole, but has 1 I–Si bond stretched by over 18%, and so has gone part of the way to a reaction."]}, "runs_below": "They are those on the slab with its adsorbate, and any that ran out of memory. The references' had like inputs, and are left out with their warnings. The first steps were stopped after six on purpose, which the DFT code can call a failure.", "run_times": ["search for poses with the learned potential PET-MAD-S 1.6.0 and D3 (113 atoms): 1,758 s on 16 vCPUs (AMD EPYC).", "r²SCAN+rVV10 first steps from several poses in the DFT code, 5 runs (113 atoms): 157 to 591 s each on 8 vCPUs (AMD EPYC, Intel Xeon).", "r²SCAN+rVV10 relaxation, 2 runs (113 atoms): 97 to 126 s each on 8 vCPUs (AMD EPYC).", "relaxations with a learned potential, and not DFT (113 atoms): 23 s on one shared H100.", "r²SCAN+rVV10 forces at displaced structures, for vibrations, in the DFT code (113 atoms): 1,320 s on 8 vCPUs (AMD EPYC).", "r²SCAN+rVV10 single point, 2 runs (113 atoms): 412 to 818 s each on 8 vCPUs (Intel Xeon).", "rev-vdW-DF2 and RPBE single points, 2 runs (113 atoms): 57 to 71 s each on 8 vCPUs (AMD EPYC).", "HSE06 single point, 2 runs (113 atoms): 14 to 18 s each on one H200.", "ωB97M-V single point, 2 runs (113 atoms): 26 to 27 s each on one H200."]}